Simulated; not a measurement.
{"formula": "La2Pt4CuSn3", "space_group": "P-4m2", "property": "orbital make-up of the electronic states", "method": {"name": "r²SCAN, with Löwdin's projections of the states", "program": "our DFT code", "known_error": "In our tests on 61 crystals, our DFT code and VASP agreed within 0.05 eV on a centre and 1 point on a share nine times in ten, but another choice of orbitals often changes a share by 10 to 60% of itself, and typically moves a centre by 0.1 eV, or by 0.3 for an early metal's d and 0.7 for a metal's p."}, "notes": ["Our DFT code projects the states on free atoms' orbitals, made orthogonal by Löwdin's method, and our own script averages over energy, so counts and shares are approximate.", "A shell's centre is the mean energy of the middle 80% of its filled states, over all its element's atoms, and its marks are the means around their 10% and 90% points. Its count includes its share of the bonds, so a formally empty shell has one too.", "Energies are from the Fermi level, and states are counted down to −12 eV, or −17 for La 5d, Sn 5s and Sn 5p. A shell may have gaps between its marks, so its centre is a mean and needn't be a level. Weight in a distant band can pull a mark far out, and the centre too.", "Densities of states are of both spins, and are converged to about 5%, except beside narrow peaks and in dips. Those at the Fermi level are averaged over about 0.1 eV, so beside a steep edge they take in its tail.", "The rest of the states lies in shells that aren't named, such as most elements' outer s, or in no orbital, as between the atoms. Most metals' empty p shells aren't projected on, so their neighbours' counts and shares take in part of that weight.", "The d shell of La is wide enough to take in part of the neighbours' states, so its weight in the filled states and at the Fermi level can be too high.", "The f shell of La is empty in the free atom, so its count is mixed in from other states, and its weight in the filled states and at the Fermi level depends much on the projection.", "These states are calculated without spin–orbit coupling, which would split Pt 5d and Sn 5p."], "values": {"filled_shells": {"La 5d": {"electrons_per_atom": 2.0, "centre_eV": -2.47, "lower_mark_eV": -6.8, "upper_mark_eV": -0.3}, "La 4f": {"electrons_per_atom": 0.2, "centre_eV": -1.87, "lower_mark_eV": -4.6, "upper_mark_eV": -0.2}, "Pt 5d": {"electrons_per_atom": 9.1, "centre_eV": -3.39, "lower_mark_eV": -4.8, "upper_mark_eV": -1.7}, "Cu 3d": {"electrons_per_atom": 9.7, "centre_eV": -2.42, "lower_mark_eV": -3.8, "upper_mark_eV": -1.5}, "Sn 5s": {"electrons_per_atom": 1.4, "centre_eV": -8.0, "lower_mark_eV": -9.4, "upper_mark_eV": -2.4}, "Sn 5p": {"electrons_per_atom": 2.8, "centre_eV": -3.34, "lower_mark_eV": -5.6, "upper_mark_eV": -0.5}}, "states_at_the_fermi_level_per_eV_per_atom": 0.47, "mean_states_per_eV_per_atom_in_ranges_from_the_fermi_level": {"−1.5 to 0 eV": 0.6, "−0.3 to 0 eV": 0.61, "0 to 0.3 eV": 0.43, "0 to 1.5 eV": 0.46}, "shares_at_the_fermi_level_percent": {"La 5d": 28, "Sn 5p": 28, "Pt 5d": 25, "La 4f": 3, "Cu 3d": 3, "Sn 5s": 2, "the rest": 11}, "states_at_the_fermi_level_per_eV_per_atom_of_its_element": {"La 5d": 0.66, "La 4f": 0.078, "Pt 5d": 0.29, "Cu 3d": 0.13, "Sn 5s": 0.034, "Sn 5p": 0.44}}, "structure": {"cell": {"a": 4.524, "c": 10.635}, "sites": [["La", "2g", 0, 0.5, 0.2601], ["Pt", "1a", 0, 0, 0], ["Pt", "1b", 0.5, 0.5, 0], ["Pt", "2g", 0, 0.5, 0.6247], ["Cu", "1c", 0.5, 0.5, 0.5], ["Sn", "1d", 0, 0, 0.5], ["Sn", "2g", 0, 0.5, 0.8684]], "relaxed_in": "r²SCAN", "starting_structure": "a calculated one from the Alexandria database"}, "ground_state": {"method": "r²SCAN", "program": "our DFT code", "energy_above_hull_meV_per_atom": 54, "magnetic_order": "none"}, "notes_on_the_results": {"notes": ["Within 1.5 eV of the Fermi level the density of states, per eV and atom and averaged over about 0.1 eV, is highest (0.95) at the lower end of that range. Within 1.5 eV of the Fermi level it is lowest (0.39) at +0.95 eV."]}, "run_times": {"this_property": ["Our DFT code, r²SCAN single point with density of states (10 atoms, 256 k-points, 1,575-point k-mesh for the density of states): 40 s on 16 vCPUs (AMD EPYC)."]}}